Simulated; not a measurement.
{"formula": "LaTe", "space_group": "Fm-3m", "property": "optical response and colour of a metal", "method": {"name": "r²SCAN+rVV10", "program": "dft", "known_error": "In our tests on 21 metals, its reflectance near 633 nm missed the measured one by 4 percentage points in the median, but by 19 to 28 in copper, TiN and AuAl₂, and in an earlier test by 38 in VN."}, "notes": ["The spectrum is that of independent particles, without local fields or spin–orbit coupling. The free electrons' damping isn't calculated, but taken as 0.1 eV. The transitions between bands are smeared by 0.1 eV, and their lifetimes, which would smooth peaks and dips, are left out.", "A reflectance is a flat surface's at normal incidence, and the colour is that of its mirror reflection in daylight. They and ε are means over polarisations. The film is free-standing and has that mean ε, and the sunlight is AM1.5G. The sphere is far smaller than the wavelength, and a value for a range is a mean over photon energy. The dip is the lowest clear local minimum from 390 to 750 nm, and its place is only rough.", "r²SCAN+rVV10 misplaces the f levels of La, so the transitions from or to them are unreliable.", "The lowest plasmon is taken as the first energy at which ε₁ rises through zero with an ε₂ under 2, or under 5 if that zero is sharp. The strongest peak of energy loss can lie far higher. Over 8 eV ε₁ often grazes zero, so the plasmon can be many eV wide, and another zero could have counted. Its energy hasn't been tested against measurement."], "values": {"unscreened_plasma_energy_of_free_electrons_eV": 5.04, "lowest_plasmon_eV": 10.29, "interband_onset_eV": null, "reflectance_percent": {"450 nm": 12, "550 nm": 21, "633 nm": 28, "650 nm": 27}, "permittivity_at_633_nm": {"ε1": 0.22, "ε2": 4.5}, "dip_in_reflectance": {"wavelength_nm": 480, "reflectance_percent": 10}, "interband_ε2": {"0.5 eV": 5.0, "0.75 eV": 2.3, "1 eV": 2.1, "1.25 eV": 2.7, "1.5 eV": 2.5, "2 eV": 4.1, "3 eV": 1.7, "5 eV": 9.5}, "colour_CIELAB": {"L*": 54, "a*": 10, "b*": 21, "C*": 23}, "sunlight_absorbed_by_an_opaque_piece_percent": 52, "daylight_through_a_10_nm_film_percent": 72, "absorption_of_a_small_sphere_in_water_um2_per_um3": {"400 to 700 nm": 20, "700 to 1350 nm": 24}, "mean_interband_ε2_from_800_to_2500_nm": 2.6}, "structure": {"cell": {"a": 6.462}, "sites": [["La", "4a", 0, 0, 0], ["Te", "4b", 0.5, 0.5, 0.5]], "relaxed_in": "r²SCAN+rVV10", "starting_structure": "a measured one from the Crystallography Open Database"}, "ground_state": {"method": "r²SCAN+rVV10", "program": "dft", "energy_above_hull_meV_per_atom": 0, "magnetic_order": "none"}, "notes_on_the_results": {"notes": ["The mean ε₁ first rises through zero at 1.83 eV, but with an ε₂ of 3.8 that is too damped to count as a plasmon. With such a loss a zero counts only if its width is under a fifth of its energy, and this one's is 1.03 eV. The lowest zero that is sharp, or has little loss, is the plasmon at 10.29 eV.", "Up to 8 eV, the mean ε₂ of the transitions between bands has local peaks of 4.1 at 2.0 eV, 10 at 4.9 eV and 9.1 at 6.4 eV. It is already over 1 at 0.3 eV, the lowest energy that is looked at, so no onset is given. A clear window, in which it stays under 1 just above the plasmon, is looked for only where the plasmon lies under 5 eV.", "Between 0.5 and 5 eV, a small sphere of it in water absorbs with its most prominent peak at 1.56 eV, where its cross-section for each volume is 53 μm² per μm³ and ε is −3.3 + 3.1i. The sphere's plasmon needs ε₁ near −3.5 and a small ε₂."]}, "run_times": {"this_property": ["r²SCAN+rVV10 single point with independent-particle optics (2 atoms, 1,024 k-points, 31 empty bands): 98 s on 4 vCPUs (Intel Xeon)."]}}